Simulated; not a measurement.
{"formula": "LiMnNp2O8", "space_group": "Cmmm", "property": "magnetic ground state among collinear orders", "method": {"name": "r²SCAN", "program": "dft", "known_error": "On compounds of Ce, Yb and the actinides in our tests, it told rightly whether a magnet has a net moment or is an antiferromagnet in 29 of 41, and gave moments to 30 of 43 that have no magnetic order."}, "notes": ["The moments are spins alone, and a site's is that within a sphere whose radius is about 0.4 of its atom's shortest bond.", "A label such as O2 counts that element's sites, in the structure's order.", "The values with spin–orbit coupling rest on a further run, with no atom moved and the spins started along c. All the others leave it out. A small change in an actinide's spin doesn't show that the coupling matters little.", "A partly filled 5f shell has several states in r²SCAN, and a calculation can end in one that is up to 0.1 eV per atom above the lowest, with another gap and another ranking of the magnetic orders.", "The moments on neptunium are the spins alone, without the orbital moment, which opposes the spin and is usually as large or larger. The real moments on neptunium, and their order, may be quite different, or they may vanish.", "r²SCAN puts the filled 5f levels of neptunium too high and the empty ones too low, so the real gap may be much wider than r²SCAN's, as it was by 1.5 to 2 eV in our tests of three dioxides."], "caution": "Some of these results are doubtful; see the notes after them.", "structure": {"cell": {"a": 6.471, "b": 6.418, "c": 6.959}, "sites": [["Li", "2a", 0, 0, 0], ["Mn", "2d", 0, 0, 0.5], ["Np", "4l", 0, 0.5, 0.2463], ["O", "4i", 0, 0.3071, 0], ["O", "4j", 0, 0.2897, 0.5], ["O", "8o", 0.2054, 0, 0.2642]], "relaxed_in": "r²SCAN", "starting_structure": "a calculated one from the Alexandria database"}, "values": {"magnetic_order": "antiferromagnetic", "kind_of_order_is_decided_in_this_method": true, "net_moment_μB_per_formula_unit": 0.0, "site_moments_μB": {"Mn": [3.17, -3.17], "Np": [1.0, -1.0], "O2": [0.04, -0.04], "O3": [0.03, -0.03]}, "with_spin_orbit": {"sizes_of_spin_moments_μB": {"Mn": 3.17, "Np": 0.92}}, "without_it_on_the_same_k_points": {"sizes_of_spin_moments_μB": {"Mn": 3.17, "Np": 1.0}}, "list_of_orders": [{"order": "the ground state's order (spins opposed in all of the Np–Np pairs at 3.43 Å, none of the Mn–Np pairs at 3.66 Å and none at 3.69 Å)", "energy_meV_per_magnetic_atom": -1.6}, {"order": "parallel spins", "energy_meV_per_magnetic_atom": 0}, {"order": "spins opposed in all of the Np–Np pairs at 3.43 Å, all of the Mn–Np pairs at 3.66 Å and none at 3.69 Å", "energy_meV_per_magnetic_atom": 10.5}, {"order": "Mn opposed to Np (spins opposed in none of the Np–Np pairs at 3.43 Å, all of the Mn–Np pairs at 3.66 Å and all at 3.69 Å)", "energy_meV_per_magnetic_atom": 32}]}, "ground_state": {"method": "r²SCAN", "program": "dft", "energy_above_hull_meV_per_atom": 82}, "notes_on_the_results": {"notes": ["By their coarse meshes of k-points, the list's energies can be several meV off.", "Spins are opposed in all of the Np–Np pairs at 3.43 Å and in none at 3.53 Å. The spins form (001) layers 1.8 to 3.4 Å apart, three up and three down.", "This is the lowest state found from ten collinear starts. The list's distances and energies, per Mn or Np atom, are from rougher runs with fewer k-points, on the structure relaxed from parallel spins. With the full k-points, and relaxed only where that promised a gain, this state lies 1.6 meV per Mn or Np atom below parallel spins. Relaxing this order promised next to no gain, so its structure is the one to which the parallel start relaxed. The list leaves out further states, from +11.5 up."]}}